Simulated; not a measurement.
{"formula": "IrSiS", "space_group": "P2_1/c", "property": "point defect", "of": {"defect": "Ir vacancy"}, "method": {"name": "HSE06 supercell at one k-point, with the atoms held where r²SCAN left them after a search in PBEsol, and corrected for its size", "program": "VASP 6.6.1, with our DFT code for the band gap and the permittivities, and pydefect 0.10.1 for the correction"}, "notes": ["Charges from +3 to −3 were calculated, in a supercell of 72 atoms whose images lie 11.2 Å apart. There, at one mean-value k-point, away from Γ, VASP relaxed 20 defect structures with PBEsol, and then, with r²SCAN, the best at each charge that the defect held. A relaxation stops, often at its first step in the second functional, once it is predicted to gain under 4 meV more in the first or 8 meV in the second, and that gain is counted. One that runs out of steps may have up to 50 meV left. The size correction (after Kumagai and Oba) uses a static permittivity of 15.9 to 17.2 by axis.", "The remaining notes are on the crystal's structure and ground state.", "The gap in r²SCAN is typically 20 to 30% too narrow, by our tests."], "structure": {"cell": {"a": 5.861, "b": 5.896, "c": 5.954, "beta": 111.6}, "sites": [["Ir", "4e", 0.2283, 0.005, 0.2079], ["Si", "4e", 0.1606, 0.1304, 0.8164], ["S", "4e", 0.3392, 0.6126, 0.1355]], "relaxed_in": "r²SCAN", "starting_structure": "a guess, made by putting other elements into another crystal's structure, and relaxing or resizing it with learned potentials"}, "values": {"host_band_gap_eV": 1.81, "stable_charges": [1, 0, -1], "transition_levels": [{"charges": "+1/0", "above_valence_band_eV": 0.75, "below_conduction_band_eV": 1.06}, {"charges": "0/-1", "above_valence_band_eV": 1.08, "below_conduction_band_eV": 0.73}]}, "ground_state": {"method": "r²SCAN", "program": "our DFT code", "energy_above_hull_meV_per_atom": 0, "magnetic_order": "none"}, "notes_on_the_results": {"notes": ["VASP then ran HSE06 on four of the defect's structures and on the perfect cell, with the atoms held. Those are the states that were stable in r²SCAN or might become so, and the hybrid hasn't tested any other charge. The valence-band top is the perfect cell's highest level, moved by r²SCAN's step from its k-point to the true top, and the gap of 1.8 eV is HSE06's by our DFT code. These values leave out spin–orbit coupling, which narrows the ground state's gap by 0.08 eV.", "As the Fermi level rises through the gap, the defect's charge goes from +1 to 0, then −1. (+1/0) lies 0.75 eV above the valence-band top and 1.06 eV below the conduction-band bottom. (0/−1) lies 1.08 eV above the valence-band top and 0.73 eV below the conduction-band bottom.", "Counting from the valence-band top, the study from r²SCAN's energies, in the same gap, has (+1/0) at 0.79 eV; (0/−1) at 1.13 eV.", "At a charge of +1, its 3 nearest Si (at first 2.32 to 2.37 Å away) move by up to 0.3 Å outwards, and its 3 nearest S (at first 2.44 to 2.48 Å away) move by under 0.05 Å on average. At a charge of 0, with one unpaired electron and 33% of the atoms' spin on one Si, its 3 nearest Si (at first 2.32 to 2.37 Å away) move about 0.05 Å outwards, and its 3 nearest S (at first 2.44 to 2.48 Å away) move by under 0.05 Å on average. At a charge of −1, its 3 nearest Si (at first 2.32 to 2.37 Å away) move by up to 0.1 Å outwards and 0.3 Å inwards, and its 3 nearest S (at first 2.44 to 2.48 Å away) move by under 0.05 Å on average."], "on_the_method": {"known_error": "This sort of defect wasn't checked systematically, but donors' levels deeper than 0.1 eV were 0.3 eV from measured ones on average, and anion vacancies' 0.5 eV."}}, "run_times": {"this_property": ["Our DFT code, r²SCAN single point (12 atoms, 48 k-points): 5 s on 4 vCPUs (AMD EPYC).", "Our DFT code, HSE06 single point with band energies (12 atoms, 80 k-points, bands at 7 k-points): 2.7 min on 16 vCPUs (Intel Xeon).", "Our DFT code, r²SCAN single point with band energies (12 atoms, 96 k-points, bands at 4 k-points): 16 s on 4 vCPUs (Intel Xeon).", "Our DFT code, r²SCAN DFPT Γ-point phonons, permittivity and Born charges with their ground state (12 atoms, 128 k-points, further k-points of its own for the field's response): 1.7 min on 16 vCPUs (AMD EPYC).", "pydefect, finite-size charge corrections, 24 runs: 2 to 3 s each on 4 vCPUs, summing to 53 s.", "Its runs, timed or not, include those on the perfect crystal, and the semilocal search for the defect's structures."]}}